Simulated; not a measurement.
{"formula": "MgHgSn2P4", "space_group": "I-4", "property": "Mössbauer parameters", "of": {"nucleus": "119Sn"}, "method": {"name": "r²SCAN+rVV10", "program": "dft", "known_error": "In our tests its isomer shifts missed 27 measured ones by 0.12 mm/s on average, and its splittings were typically a quarter off, and too large for tin(II)."}, "notes": ["The parameters are for atoms at rest. Velocities are for the γ ray of 23.87 keV. The splitting has the sign of eQVzz, for the excited level's tabulated quadrupole moment Q of −132 mb (Stone, IAEA, INDC(NDS)-0833, 2021). A site's number counts its element's sites in the structure's order.", "The isomer shift is against CaSnO₃ or SnO₂, from the density at the nucleus by a straight line that is fitted to the measured shifts of 27 sites. How well it ranks similar crystals hasn't been tested.", "Spin–orbit coupling is left out, which can move the gradients at and beside Hg and Sn. In our tests it moved some heavy elements' by next to nothing, and Bi's in Bi₂Se₃ by over half.", "The remaining notes are on the crystal's structure and ground state.", "Without spin–orbit coupling, a narrow gap in r²SCAN+rVV10 of a compound of Sb, Te, Hg or Tl can be too wide as well as too narrow."], "values": {"sites": {"Sn1": {"isomer_shift_mm_per_s": 1.61, "quadrupole_splitting_mm_per_s": -0.02, "Vzz_1e21_V_per_m2": 0.194, "asymmetry": 0, "Vzz_axis": "along c"}, "Sn2": {"isomer_shift_mm_per_s": 1.61, "quadrupole_splitting_mm_per_s": 0.04, "Vzz_1e21_V_per_m2": -0.52, "asymmetry": 0, "Vzz_axis": "along c"}}, "mean_isomer_shift_mm_per_s": 1.61}, "structure": {"cell": {"a": 5.889, "c": 11.505}, "sites": [["Mg", "2a", 0, 0, 0], ["Hg", "2c", 0, 0.5, 0.25], ["Sn", "2b", 0, 0, 0.5], ["Sn", "2d", 0, 0.5, 0.75], ["P", "8g", 0.2457, 0.2527, 0.6237]], "relaxed_in": "r²SCAN+rVV10", "starting_structure": "a calculated one from the Open Quantum Materials Database"}, "ground_state": {"method": "r²SCAN+rVV10", "program": "dft", "energy_above_hull_meV_per_atom": 43, "magnetic_order": "none"}, "notes_on_the_results": {"notes": ["By Löwdin's projections, Sn1's valence shell holds 1.24 s and 2.20 p electrons, of which the p orbital along the axis of Vzz holds 0.73 electrons, and the two across it 0.74 each on average; Sn2's valence shell holds 1.24 s and 2.21 p electrons, of which the p orbital along the axis of Vzz holds 0.75 electrons, and the two across it 0.73 each on average. These counts move charge from anions to cations, so they compare only between sites with like neighbours, and to about 0.03 electron. In our tests an imbalance of under 0.2 electron followed the gradient poorly. In a few test crystals an s electron was worth about +3.6 mm/s of shift, and a p electron −0.4."]}, "run_times": {"this_property": ["r²SCAN+rVV10 single point with electric field gradients (8 atoms, 200 k-points): 27 s on 4 vCPUs (AMD EPYC).", "r²SCAN+rVV10 single point (8 atoms, 200 k-points): 21 s on 4 vCPUs (AMD EPYC).", "Together these used 3.2 vCPU-minutes."]}}